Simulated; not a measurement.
{"reaction": "[Au(H₂O)₂]⁺ + C₂H₈N₂ ⇌ [Au(C₂H₉N₂)(OH)]⁺ + H₂O", "what": "Binding of C₂H₈N₂, to give Au(I) with 1 × ethylenediamine, at a net charge of +1", "ligand": {"name": "ethylenediamine", "as_a_neutral_molecule": "C₂H₈N₂", "SMILES_without_its_movable_protons,_and_with_its_donors_numbered": "[NH2:1]CC[NH2:2]"}, "about": "An equilibrium in water at 25 °C and infinite dilution, of the sort that decides what wet etches, cleans and polishes dissolve and keep in solution. A complex here has one central atom, and is given in its lowest form found, with whatever number of bound waters that has. Ions and ligands are crossed to fill series, so many of these species would really precipitate, polymerise or react further, or form too slowly to be seen, and none of that is considered.", "series": ["Binding of C₂H₈N₂, to give M(I) with 1 × ethylenediamine, at a net charge of +1", "Binding of L, with a charge of 0, to give Au(I) with 1 × L, at a net charge of +1", "Binding of C₂H₈N₂, to give Au(I) with n × ethylenediamine, at a net charge of +1"], "method": {"solvent": "There are two models of the water, both inside a continuum. The fuller one gives each solute 12 explicit outer waters, beyond any that are bound to its centre. The other has no outer waters. The continuum has no hydrogen bonds, and hydrates small or highly charged ions too weakly, so without outer waters a reaction that neutralises charge is often too favourable by many powers of ten.", "structures": "The learned potential OrbMol-v2, with a cheap continuum and corrections from DFT, searched the number of bound waters, the donors, the protons' places, the shape and the conformation. The lowest forms were then relaxed in B3LYP-D4 by PySCF, in C-PCM water with SMD's radii, with def2-SVP on H to F, def2-TZVP on heavier atoms (less the main groups' f functions), and diffuse functions on N, chalcogens and halogens. They were ranked by their free energy in ωB97M-V, the main method, less 8 kJ/mol for each bound water, which is our estimate of its gain from outer waters. The lowest was given outer waters, as were any close second and any likely form with one or two more bound waters, which may last only among outer ones. The lowest of those was then taken, by that method and the potential's vibrations, or by DFT's own where those were in doubt. It's used in every method. The model with no outer waters uses the form from which that cluster was begun, which needn't be its own lowest. Except under its clusters, a species is described below as it is with no outer waters.", "outer_waters": "The learned potential searched about 250 arrangements of the outer waters on that form, and B3LYP-D4 relaxed the whole of the likeliest cluster in which the solute keeps its protons and ligands. Its vibrations are from one-sided differences of DFT's forces, less the potential's estimate of their anharmonic error. A solute X has the chemical potential of X(H₂O)₁₂, less that of (H₂O)₁₂ at a twelfth of the liquid's concentration. One minimum so stands for the liquid's many arrangements. Bound waters may come off as it relaxes, which leaves more than 12 outer ones, and those further ones are subtracted at water's own chemical potential. The solute's conformation isn't searched again among the waters, so it may keep an inner hydrogen bond that they would really open. A free ligand, or an ion with only water's ligands, usually has the mean of two or three independent searches. Any CCSD(T) value with outer waters is ωB97M-V's, plus what CCSD(T) changes in the reaction without them, in which each proton is for this counted as H₃O⁺ less H₂O. There is none if a species has another form among the waters.", "free_energies": "All methods share the terms for nuclear motion: a rigid rotor with B3LYP-D4's unscaled harmonic vibrations, from differences of its forces, with Grimme's free-rotor entropy for modes under about 100 cm⁻¹. Small imaginary wavenumbers, which waters' nearly free turns often give, count as real. The terms include the spin's multiplicity and the symmetry number, which for a complex and its clusters is that of its donors on the nearest ideal polyhedron, halved if it's chiral and its ligand isn't. A linear complex has the whole molecule's, if that is larger. Other forms, conformers and orbital degeneracy aren't counted. Solutes are at 1 mol/L, and water is the pure liquid.", "energies": "Final energies are single points by PySCF, in the def2-TZVPD basis with density fitting, in SMD's continuum of water at 25 °C, with SMD18's radii for Br and I and at least 2 Å for each metal. Elements past Kr have def2's scalar-relativistic core potentials, and there is no other relativity, no spin–orbit coupling and no counterpoise correction. The second continuum is C-PCM, with 1.2 times the van der Waals radii (1.32 Å for H, and at least 2.4 Å for metals) and no surface tensions. The values in a vacuum are on the same structures. There most ions with two or more negative charges don't bind their last electrons, which only the basis holds in. CCSD(T) is a composite estimate of its basis limit in a vacuum, with ωB97M-V's solvation energy added: Hartree–Fock in quadruple zeta, MP2's correlation extrapolated from triple and quadruple zeta (both by PySCF), and Psi4's DLPNO-CCSD(T) less its local MP2 in triple zeta, with its normal cut-offs, but for a tight one on pairs and looser ones on triples. The bases are jun-cc-pV(n+d)Z for H, B to F and Al to Cl, cc-pwCVnZ for the d block, and aug-cc-pwCVnZ less its highest diffuse shell for the heavier p block, with core potentials from Cu on. The d block's outer cores and the heavier p block's d shells are correlated, and other cores are frozen. On 14 small reactions of ours, the local approximation was 0.014 eV (0.6% of their mean size) from canonical CCSD(T) on average, and at most 0.04 eV (3%), and bound every complex a little too weakly.", "water": "With outer waters, a water molecule's chemical potential is the step from (H₂O)₁₂ to (H₂O)₁₃, by the means of about 16 searches of each. Without them, it's that of one molecule in the continuum, at 55.34 mol/L.", "properties": "Charges, spins and Wiberg's bond orders are of ωB97M-V's orbitals in SMD, in intrinsic atomic orbitals that are built on the free atoms' Hartree–Fock orbitals. The frontier levels are that calculation's too, where the lowest empty one is often a diffuse state, and the dipole is about the centre of mass.", "tests": "Of 464 species that were searched again with twice the starts, 13 came out over 14 kJ/mol lower with outer waters, which is 2.5 powers of ten in a constant, and 13 as much higher. The largest fall was 25 kJ/mol. Of 925 searches of outer waters on ions that had several, 1 ended over 25 kJ/mol above their middle one, or the lower of two. Such a stray is left out, but wouldn't be noticed in a complex with a ligand, which nearly always has only one. In 189 reactions with no outer waters, ωB97M-V/def2-QZVPPD was 2.9 kJ/mol from the main method on average (4.2% of their free energies' mean size). In 189 reactions with no outer waters, ωB97M-V by Psi4 was 0.9 kJ/mol from the main method on average (1.3% of their free energies' mean size).", "runs": "The runs below include those on rival forms, whose warnings needn't apply to the forms that are used."}, "doubts": ["Some of these results are doubtful; see the notes after them."], "results": [{"model": "with 12 outer waters", "equation": "[Au(H₂O)₂]⁺ + C₂H₈N₂ ⇌ [Au(C₂H₉N₂)(OH)]⁺ + H₂O", "known_error": "Against 553 binding constants that were measured, or follow from measured constants, ωB97M-V's values with 12 outer waters were 2.5 powers of ten off on average (50% of their mean size), with a mean error of +1.8. The other methods' average misses were: PBE0-D3(BJ) 3.3, r²SCAN-D4 2.9, CCSD(T) 2.5 (on 131). Between like-charged cases that differ only in the ion or the ligand, the 2741 changes were off by 67% of their measured mean size, and 92% of the 1754 of a power of ten or more had the right sign. Within one oxidation state, the 2708 changes were off by 67% of their measured mean size, and 92% of the 1736 of a power of ten or more had the right sign. The check of ωB97M-V, whose marks were 2 powers of ten, 50% and 85%, was missed. For the 172 with a ligand that we class, like this one, as binding by two donors, the mean error was +2.3, with a standard deviation of 1.8. For the 8 with this case's charges, the mean error was +0.3, with a standard deviation of 1.5. For the 21 with this ligand, the mean error was +2.8, with a standard deviation of 1.6. Too few have this ion to give an error for those.", "scatter": "Independent searches of one solute's outer waters scatter by about 6 kJ/mol, which here is a standard deviation of about 1.3 in the value.", "log₁₀ K of binding": {"ωB97M-V": 16.0, "PBE0-D3(BJ)": 15.8, "r²SCAN-D4": 16.2, "CCSD(T)": 19.6}, "agreement": "The 4 methods agree in sign, and span 3.8, or 24% of ωB97M-V's value. They share the structures and the model of the water, whose errors aren't in that spread."}, {"model": "with no outer waters", "equation": "[Au(H₂O)₂]⁺ + C₂H₈N₂ ⇌ [Au(C₂H₉N₂)(OH)]⁺ + H₂O", "known_error": "Against 553 binding constants that were measured, or follow from measured constants, ωB97M-V's values with no outer waters were 9.3 powers of ten off on average (185% of their mean size), with a mean error of +9.3. The other methods' average misses were: PBE0-D3(BJ) 10.0, r²SCAN-D4 10.1, LC-ωPBE-D3(BJ) 10.4, CCSD(T) 9.1 (on 188). Between like-charged cases that differ only in the ion or the ligand, the 2741 changes were off by 121% of their measured mean size, and 93% of the 1754 of a power of ten or more had the right sign. Within one oxidation state, the 2708 changes were off by 120% of their measured mean size, and 93% of the 1736 of a power of ten or more had the right sign. The check of ωB97M-V, whose marks were 2 powers of ten, 50% and 85%, was missed. For the 172 with a ligand that we class, like this one, as binding by two donors, the mean error was +9.8, with a standard deviation of 4.6. For the 8 with this case's charges, the mean error was +3.2, with a standard deviation of 1.3. For the 21 with this ligand, the mean error was +5.5, with a standard deviation of 1.2. Too few have this ion to give an error for those.", "log₁₀ K of binding": {"ωB97M-V": 16.1, "PBE0-D3(BJ)": 19.5, "r²SCAN-D4": 20.6, "LC-ωPBE-D3(BJ)": 18.3, "CCSD(T)": 19.7}, "agreement": "The 5 methods agree in sign, and span 4.5, or 28% of ωB97M-V's value. They share the structures and the model of the water, whose errors aren't in that spread.", "in_another_continuum": {"ωB97M-V in C-PCM": 17.6}}], "free_energy's_parts_kJ_per_mol": {"ωB97M-V energy in a vacuum": -42.4, "ωB97M-V SMD solvation": -70.9, "B3LYP-D4 nuclear motion, with spin and symmetry": 21.5, "total with no outer waters": -91.8, "ωB97M-V change to the model with outer waters": 0.3, "total with 12 outer waters": -91.6}, "species": [{"species": "[Au(H₂O)₂]⁺", "spin": "singlet", "coordination_number": 2, "shape": "linear", "bonds_to_the_centre": [{"donor": "H₂O", "B3LYP-D4_lengths_Å": [2.071, 2.071], "ωB97M-V_bond_orders": [0.32, 0.32]}], "ωB97M-V_charges_e": {"Au": 0.61, "H₂O, on average": 0.2}, "most_positive_proton": {"on": "O", "ωB97M-V_charge_e": 0.456, "B3LYP-D4_bond_length_Å": 0.975}, "ωB97M-V_levels_eV": {"highest filled": -10.307, "lowest empty": 0.31}, "ωB97M-V_dipole_D": 3.7, "ωB97M-V_SMD_solvation_energy_kJ_per_mol": -307.2, "CCSD_T1_diagnostic": 0.0131, "B3LYP-D4_zero_point_energy_kJ_per_mol": 132.3, "B3LYP-D4_symmetric_stretch_of_the_bonds_to_the_centre_cm⁻¹": 413, "symmetry_number": 2, "searched": {"relaxations by the learned potential": 264, "constitutions ranked by DFT": 5, "forms that DFT began to relax": 6}, "its_clusters_with_outer_waters": [{"hydrogen_bonds_given_to_the_outer_waters": 4, "hydrogen_bonds_taken_from_them": 1, "ωB97M-V_charge_on_them_e": 0.39, "B3LYP-D4_bonds_to_the_centre_Å": {"H₂O": [2.047, 2.049]}, "ωB97M-V_chemical_potential_less_that_with_no_outer_waters_kJ_per_mol": -19.6}, {"hydrogen_bonds_given_to_the_outer_waters": 4, "hydrogen_bonds_taken_from_them": 0, "ωB97M-V_charge_on_them_e": 0.42, "B3LYP-D4_bonds_to_the_centre_Å": {"H₂O": [2.046, 2.055]}, "ωB97M-V_chemical_potential_less_that_with_no_outer_waters_kJ_per_mol": -24.2}, {"hydrogen_bonds_given_to_the_outer_waters": 4, "hydrogen_bonds_taken_from_them": 0, "ωB97M-V_charge_on_them_e": 0.4, "B3LYP-D4_bonds_to_the_centre_Å": {"H₂O": [2.044, 2.048]}, "ωB97M-V_chemical_potential_less_that_with_no_outer_waters_kJ_per_mol": -22.8}]}, {"species": "C₂H₈N₂", "spin": "singlet", "most_positive_proton": {"on": "N", "ωB97M-V_charge_e": 0.289, "B3LYP-D4_bond_length_Å": 1.022}, "ωB97M-V_most_negative_donor's_charge_e": -0.72, "ωB97M-V_levels_eV": {"highest filled": -8.885, "lowest empty": 1.43}, "ωB97M-V_dipole_D": 0.48, "ωB97M-V_SMD_solvation_energy_kJ_per_mol": -39.3, "CCSD_T1_diagnostic": 0.0093, "B3LYP-D4_zero_point_energy_kJ_per_mol": 288.7, "symmetry_number": 2, "searched": {"relaxations by the learned potential": 132, "constitutions ranked by DFT": 1, "forms that DFT began to relax": 5}, "its_clusters_with_outer_waters": [{"hydrogen_bonds_given_to_the_outer_waters": 0, "hydrogen_bonds_taken_from_them": 2, "ωB97M-V_charge_on_them_e": -0.24, "ωB97M-V_chemical_potential_less_that_with_no_outer_waters_kJ_per_mol": 13.5}, {"hydrogen_bonds_given_to_the_outer_waters": 1, "hydrogen_bonds_taken_from_them": 2, "ωB97M-V_charge_on_them_e": -0.2, "ωB97M-V_chemical_potential_less_that_with_no_outer_waters_kJ_per_mol": 15.6}, {"hydrogen_bonds_given_to_the_outer_waters": 1, "hydrogen_bonds_taken_from_them": 2, "ωB97M-V_charge_on_them_e": -0.24, "ωB97M-V_chemical_potential_less_that_with_no_outer_waters_kJ_per_mol": 13.2}]}, {"species": "[Au(C₂H₉N₂)(OH)]⁺", "spin": "singlet", "coordination_number": 2, "shape": "linear", "opposite_each_other": ["OH and amine N of C₂H₉N₂"], "bonds_to_the_centre": [{"donor": "amine N of C₂H₉N₂", "B3LYP-D4_lengths_Å": [2.077], "ωB97M-V_bond_orders": [0.38]}, {"donor": "OH", "B3LYP-D4_lengths_Å": [2.011], "ωB97M-V_bond_orders": [0.44]}], "ωB97M-V_charges_e": {"Au": 0.46, "C₂H₉N₂": 1.23, "OH": -0.69}, "the_ligands'_movable_protons_are_on": {"amine N": 1}, "most_positive_proton": {"on": "N", "ωB97M-V_charge_e": 0.395, "B3LYP-D4_bond_length_Å": 1.029}, "ωB97M-V_levels_eV": {"highest filled": -9.649, "lowest empty": 0.95}, "ωB97M-V_dipole_D": 19.75, "ωB97M-V_SMD_solvation_energy_kJ_per_mol": -386.6, "CCSD_T1_diagnostic": 0.0137, "B3LYP-D4_zero_point_energy_kJ_per_mol": 369.8, "symmetry_number": 1, "searched": {"relaxations by the learned potential": 176, "constitutions ranked by DFT": 8, "forms that DFT began to relax": 9}, "B3LYP-D4_harmonic_wavenumbers_cm⁻¹": "46i 67 104 142 166 222 240 348 445 490 529 691 817 836 865 940 991 1070 1089 1121 1205 1257 1346 1355 1397 1438 1446 1455 1474 1575 1577 1582 3077 3104 3138 3174 3319 3446 3452 3494 3508 3785", "B3LYP-D4_atoms_Å": "Au 0.000 0.000 0.000; N -1.873 -0.874 -0.201; C -2.324 -1.416 -1.512; C -1.448 -2.535 -2.046; N -0.181 -2.041 -2.666; H -2.554 -0.166 0.094; H -1.944 -1.619 0.502; H -3.339 -1.822 -1.389; H -2.379 -0.586 -2.232; H -1.990 -3.080 -2.829; H -1.171 -3.244 -1.254; H 0.378 -1.482 -1.997; H -0.365 -1.442 -3.483; O 1.823 0.807 0.265; H 0.409 -2.823 -2.981; H 1.828 1.666 -0.186", "its_clusters_with_outer_waters": [{"hydrogen_bonds_given_to_the_outer_waters": 6, "hydrogen_bonds_taken_from_them": 2, "ωB97M-V_charge_on_them_e": 0.08, "B3LYP-D4_bonds_to_the_centre_Å": {"amine N of C₂H₉N₂": [2.069], "OH": [2.038]}, "ωB97M-V_chemical_potential_less_that_with_no_outer_waters_kJ_per_mol": -16.9}], "the_first_cluster's_B3LYP-D4_atoms_Å": "Au 0.000 0.000 0.000; N -1.791 -1.027 -0.138; C -2.186 -1.668 -1.416; C -1.370 -2.895 -1.790; N 0.069 -2.604 -2.027; H -2.506 -0.317 0.093; H -1.795 -1.731 0.618; H -3.235 -1.995 -1.336; H -2.132 -0.914 -2.213; H -1.782 -3.311 -2.719; H -1.430 -3.669 -1.012; H 0.577 -2.485 -1.131; H 0.182 -1.757 -2.626; O 1.754 1.007 0.254; H 0.557 -3.391 -2.491; H 2.044 1.352 -0.619; O 0.139 -0.355 -3.772; H -0.376 -0.476 -4.584; H -0.081 0.557 -3.443; O 3.251 -1.158 0.518; H 3.956 -1.042 1.171; H 2.747 -0.287 0.472; O -1.031 -3.038 1.935; H -0.160 -3.105 1.479; H -1.395 -3.935 1.911; O 2.539 2.018 -2.261; H 3.239 2.678 -2.379; H 2.793 1.234 -2.820; O 1.359 -3.113 0.525; H 1.813 -3.966 0.450; H 2.077 -2.440 0.635; O -1.511 3.112 -0.622; H -1.845 4.008 -0.781; H -0.771 3.220 0.034; O 2.915 -0.204 -3.743; H 1.947 -0.335 -3.855; H 3.202 -0.933 -3.137; O 3.726 -2.194 -2.038; H 3.166 -2.985 -2.174; H 3.556 -1.882 -1.120; O 0.629 3.315 1.063; H 1.094 2.456 0.845; H 0.399 3.247 2.002; O -0.149 2.209 -2.923; H 0.799 2.285 -2.668; H -0.652 2.481 -2.123; O -3.515 1.350 0.146; H -3.814 1.598 1.033; H -2.810 2.004 -0.077; O 2.119 -4.450 -2.772; H 2.184 -5.250 -2.227; H 2.353 -4.741 -3.668"}], "notes_on_the_results": {"doubts": ["C₂H₈N₂: In a cluster with outer waters: It has an imaginary wavenumber of 102i cm⁻¹, which was counted as real, so it may not be a minimum."]}, "run_times": ["a search by a learned potential (OrbMol-v2, with a cheap continuum), with single points by B3LYP-D4 in C-PCM water in PySCF, 3 runs (3 to 12 atoms): 18 to 60 s each on 8 vCPUs (AMD EPYC).", "relaxation of the likeliest forms by B3LYP-D4 in C-PCM water, in PySCF, 4 runs (3 to 12 atoms): 17 to 96 s each on 4 vCPUs (AMD EPYC).", "a search by a learned potential (OrbMol-v2, with a cheap continuum), with single points and forces by B3LYP-D4 in C-PCM water in PySCF, 2 runs (10 to 19 atoms): 76 to 208 s each on 8 vCPUs (AMD EPYC).", "vibrations by B3LYP-D4 in C-PCM water, in PySCF, 3 runs (3 to 12 atoms): 5 to 132 s each on 4 vCPUs (AMD EPYC).", "def2-TZVPD single points in PySCF, in four functionals in SMD water, and in ωB97M-V also in C-PCM and a vacuum, 11 runs (3 to 16 atoms): 11 to 290 s each on 4 vCPUs (AMD EPYC, Intel Xeon).", "a search for forms with more bound waters by a learned potential (OrbMol-v2, with a cheap continuum), with single points by B3LYP-D4 in C-PCM water in PySCF, 2 runs (10 to 19 atoms): 23 to 50 s each on 8 vCPUs (AMD EPYC, Intel Xeon).", "a search of outer waters by a learned potential (OrbMol-v2, with a cheap continuum), 7 runs (43 to 52 atoms): 456 to 990 s each on 32 vCPUs (AMD EPYC, Intel Xeon).", "relaxation with outer waters by B3LYP-D4 in C-PCM water, in PySCF, 7 runs (43 to 52 atoms): 338 to 1,024 s each on 16 vCPUs (AMD EPYC).", "vibrations with outer waters by B3LYP-D4 in C-PCM water, in PySCF, 8 runs (43 to 52 atoms): 1,168 to 1,779 s each on 32 vCPUs (AMD EPYC, Intel Xeon).", "def2-TZVPD single points in PySCF, in three functionals in SMD water, 3 runs (43 atoms): 1,108 to 1,358 s each on 8 vCPUs (AMD EPYC, Intel Xeon).", "def2-TZVPD single points in PySCF, in three functionals in SMD water, 4 runs (48 to 52 atoms): 549 to 1,370 s each on 16 vCPUs (AMD EPYC).", "relaxation of the likeliest forms by B3LYP-D4 in C-PCM water, in PySCF (19 atoms): 451 s on 8 vCPUs (AMD EPYC).", "vibrations by B3LYP-D4 in C-PCM water, in PySCF (16 atoms): 132 s on 16 vCPUs (AMD EPYC)."]}